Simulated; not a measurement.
{"formula": "Ga2V2O7", "space_group": "C2/c", "property": "phonon spectrum", "method": {"name": "harmonic phonons by finite displacements in r²SCAN+U", "program": "The DFT code for the forces and phonopy 4.13 for the interpolation, with our own scripts for the force constants and sums", "known_error": "In our tests of r²SCAN on magnetic insulators, mostly with a U, the highest optical frequency at Γ, without any longitudinal shift, was typically 1% from the measured one and at worst 35% (17 crystals), and the entropy, which lacks the spins' part, up to 22% too low (4)."}, "notes": ["The force constants are from frozen waves at 6 distinct wavevectors, on a superlattice that is at least 10 Å across.", "The LO–TO splitting is from Born charges and ε∞ found by perturbation theory with PBEsol+U, on the crystal as relaxed in PBEsol+U, with a U of 2.4 eV on V, so the longitudinal modes and the highest frequency are less sure than the rest.", "The optical frequencies at Γ are without the shift of the longitudinal modes.", "The sums over the modes are given whether or not the crystal survives to each temperature, and leave out anharmonicity, thermal expansion and the spins' part.", "An instability between the calculated wavevectors could be missed, as could a weak one to a uniform strain.", "The Debye temperature is that of a Debye spectrum with the same mean frequency, and can lie far from the usual one, which rests on the sound waves.", "The dispersion's lines are in the reciprocal axes of the conventional cell, and run from Γ up to the wave that doubles the primitive cell. A point with * is interpolated, which is least sure for the lowest branches, and can make a real mode imaginary. At ζ = 0 the longitudinal modes have their shift for that direction.", "Wavevectors q are in the reciprocal axes of the conventional cell. After ≡ comes the shortest equivalent one.", "The remaining notes are on the crystal's structure and ground state.", "r²SCAN+U can choose the wrong magnetic order, or give one to a crystal that really has none.", "A U can give moments to a compound with one d electron that really has none, as it does the metal SrVO₃, and VO₂, whose ions really pair."], "caution": "The crystal's structure or ground state is in some doubt; see the notes after the results.", "values": {"has_imaginary_modes": false, "highest_frequency_cm-1": 932, "optical_frequencies_at_gamma_cm-1": [61, 78, 83, 103, 104, 116, 137, 154, 164, 164, 171, 180, 186, 193, 196, 200, 212, 222, 232, 244, 275, 282, 296, 308, 317, 321, 335, 335, 337, 348, 352, 366, 373, 379, 381, 388, 407, 411, 424, 441, 462, 468, 480, 487, 491, 538, 545, 559, 575, 578, 603, 603, 630, 697, 702, 708, 710, 775, 782, 787, 855, 867, 890], "highest_longitudinal_frequency_at_gamma_cm-1": 931, "frequencies_at_zone_boundary_cm-1": {"q = (1/2, 1/2, 0)": [40, 58, 80, 86, 86, 97, 113, 122, 132, 149, 153, 157, 165, 167, 183, 193, 201, 202, 214, 218, 229, 243, 245, 254, 275, 289, 294, 303, 306, 319, 321, 337, 360, 366, 380, 381, 385, 399, 411, 418, 419, 431, 444, 463, 466, 467, 495, 505, 542, 545, 556, 568, 578, 595, 625, 659, 670, 689, 702, 715, 770, 786, 823, 850, 862, 883], "q = (0, 0, 1/2)": [44, 44, 59, 59, 96, 96, 106, 106, 118, 118, 148, 148, 172, 172, 184, 184, 188, 188, 220, 220, 238, 238, 269, 269, 289, 289, 308, 308, 327, 327, 339, 339, 351, 351, 363, 363, 382, 382, 403, 403, 426, 426, 446, 446, 476, 476, 489, 489, 551, 551, 570, 570, 581, 581, 663, 663, 707, 707, 716, 716, 782, 782, 860, 860, 885, 885], "q = (1/2, 1/2, 1/2)": [61, 78, 80, 81, 92, 99, 102, 116, 135, 148, 157, 160, 164, 175, 187, 188, 198, 204, 206, 224, 227, 229, 237, 270, 277, 285, 296, 296, 312, 316, 323, 330, 362, 366, 378, 391, 392, 397, 399, 413, 419, 441, 455, 457, 465, 472, 496, 510, 541, 545, 554, 572, 574, 602, 611, 641, 663, 690, 707, 742, 750, 792, 834, 842, 861, 884], "q = (1, 0, 0) ≡ (0, 1, 0)": [83, 90, 96, 98, 104, 135, 135, 135, 137, 149, 156, 163, 168, 182, 190, 191, 196, 199, 215, 218, 235, 238, 251, 261, 275, 276, 300, 306, 316, 323, 330, 331, 354, 357, 360, 370, 393, 399, 409, 424, 435, 455, 464, 474, 478, 483, 491, 513, 518, 547, 557, 559, 570, 610, 613, 648, 659, 661, 690, 716, 756, 779, 828, 860, 903, 913], "q = (1, 0, 1/2) ≡ (0, 1, 1/2)": [84, 84, 96, 96, 116, 116, 137, 137, 147, 147, 177, 177, 179, 179, 183, 183, 194, 194, 212, 212, 244, 244, 251, 251, 278, 278, 299, 299, 319, 319, 328, 328, 349, 349, 373, 373, 387, 387, 415, 415, 456, 456, 469, 469, 481, 481, 497, 497, 534, 534, 563, 563, 584, 584, 626, 626, 670, 670, 698, 698, 768, 768, 845, 845, 907, 907]}, "dispersion_cm-1": {"(ζ, 0, 0)": {"ζ = 0": [0, 0, 0, 64, 78, 83, 103, 105, 116, 137, 154, 164, 167, 171, 180, 186, 193, 196, 200, 212, 222, 233, 244, 279, 282, 296, 308, 317, 321, 335, 337, 341, 348, 352, 366, 373, 379, 387, 388, 407, 411, 441, 462, 463, 468, 480, 487, 491, 538, 559, 575, 578, 603, 603, 630, 632, 699, 702, 708, 710, 775, 784, 787, 855, 867, 890], "ζ = 1/2*": [57, 60, 77, 82, 96, 99, 102, 108, 130, 136, 142, 149, 152, 173, 184, 192, 196, 199, 214, 220, 223, 235, 257, 266, 289, 294, 297, 306, 311, 319, 320, 334, 359, 366, 381, 383, 389, 390, 404, 413, 426, 430, 447, 468, 472, 475, 486, 497, 544, 548, 560, 565, 590, 595, 631, 643, 681, 682, 705, 706, 752, 797, 826, 835, 870, 884], "ζ = 1": [83, 90, 96, 98, 104, 135, 135, 135, 137, 149, 156, 163, 168, 182, 190, 191, 196, 199, 215, 218, 235, 238, 251, 261, 275, 276, 300, 306, 316, 323, 330, 331, 354, 357, 360, 370, 393, 399, 409, 424, 435, 455, 464, 474, 478, 483, 491, 513, 518, 547, 557, 559, 570, 610, 613, 648, 659, 661, 690, 716, 756, 779, 828, 860, 903, 913]}, "(0, ζ, 0)": {"ζ = 0": [0, 0, 0, 61, 81, 83, 103, 105, 116, 137, 154, 164, 164, 171, 180, 186, 193, 196, 200, 212, 232, 244, 253, 275, 282, 296, 308, 317, 321, 335, 335, 337, 348, 352, 366, 373, 381, 383, 388, 407, 423, 425, 448, 462, 475, 480, 487, 491, 538, 545, 559, 578, 593, 603, 627, 630, 697, 702, 710, 768, 775, 782, 787, 867, 890, 931], "ζ = 1/2*": [49, 68, 81, 87, 109, 122, 124, 136, 136, 149, 151, 157, 165, 170, 176, 186, 201, 203, 213, 219, 228, 231, 246, 260, 276, 288, 300, 305, 324, 328, 333, 338, 349, 355, 367, 368, 382, 384, 414, 414, 422, 451, 462, 466, 467, 479, 490, 504, 529, 553, 556, 566, 582, 608, 624, 640, 668, 687, 708, 710, 763, 784, 822, 875, 880, 931], "ζ = 1": [83, 90, 96, 98, 104, 135, 135, 135, 137, 149, 156, 163, 168, 182, 190, 191, 196, 199, 215, 218, 235, 238, 251, 261, 275, 276, 300, 306, 316, 323, 330, 331, 354, 357, 360, 370, 393, 399, 409, 424, 435, 455, 464, 474, 478, 483, 491, 513, 518, 547, 557, 559, 570, 610, 613, 648, 659, 661, 690, 716, 756, 779, 828, 860, 903, 913]}, "(0, 0, ζ)": {"ζ = 0": [0, 0, 0, 64, 78, 83, 103, 105, 116, 139, 154, 164, 171, 180, 184, 186, 196, 200, 212, 218, 222, 238, 244, 281, 282, 296, 308, 317, 321, 335, 337, 348, 349, 352, 366, 373, 379, 386, 388, 407, 411, 428, 441, 462, 468, 480, 487, 491, 542, 559, 562, 575, 578, 603, 630, 681, 702, 708, 710, 719, 775, 787, 855, 867, 868, 890], "ζ = 1/4*": [25, 30, 56, 63, 86, 87, 90, 103, 127, 127, 156, 160, 167, 172, 183, 187, 188, 195, 214, 222, 227, 246, 249, 275, 284, 301, 307, 312, 321, 333, 336, 344, 349, 352, 362, 371, 377, 385, 397, 406, 417, 428, 442, 456, 471, 479, 488, 490, 545, 557, 564, 575, 579, 591, 643, 676, 704, 710, 711, 718, 777, 785, 857, 863, 876, 889], "ζ = 1/2": [44, 44, 59, 59, 96, 96, 106, 106, 118, 118, 148, 148, 172, 172, 184, 184, 188, 188, 220, 220, 238, 238, 269, 269, 289, 289, 308, 308, 327, 327, 339, 339, 351, 351, 363, 363, 382, 382, 403, 403, 426, 426, 446, 446, 476, 476, 489, 489, 551, 551, 570, 570, 581, 581, 663, 663, 707, 707, 716, 716, 782, 782, 860, 860, 885, 885]}}, "density_of_states": {"bin_width_cm-1": 50, "percent_of_modes": [1, 7, 8, 11, 8, 6, 9, 8, 7, 8, 3, 6, 3, 4, 3, 3, 2, 3, 1]}, "mean_frequency_cm-1": 387, "mean_frequency_by_element_cm-1": {"Ga": 231, "V": 346, "O": 443}, "debye_temperature_of_the_mean_frequency_K": 742, "widest_gap_cm-1": 0, "zero_point_energy_meV_per_atom": 71.9, "vibrational_free_energy_meV_per_atom": {"50 K": 72, "100 K": 70, "200 K": 62, "298 K": 46, "600 K": -36, "1000 K": -201}, "vibrational_entropy_J_per_K_mol_atoms": {"50 K": 1.3, "100 K": 4.6, "200 K": 11.9, "298 K": 18.5, "600 K": 33.1, "1000 K": 45.1}, "isochoric_heat_capacity_J_per_K_mol_atoms": {"50 K": 2.7, "100 K": 7.3, "200 K": 14.3, "298 K": 18.4, "600 K": 22.8, "1000 K": 24.1}, "isochoric_specific_heat_at_298_K_J_per_g_K": 0.572, "mean_on_site_force_constant_N_per_m": {"Ga": 296, "V": 485, "O": 234}, "rms_displacement_along_one_axis_at_298_K_Å": {"Ga": 0.08, "V": 0.079, "O": 0.103}, "rms_displacement_along_one_axis_at_0_K_Å": {"Ga": 0.039, "V": 0.04, "O": 0.06}, "rms_displacement_by_axis_at_298_K_Å": {"Ga": {"a": 0.087, "b": 0.075, "c": 0.083}, "V": {"a": 0.082, "b": 0.08, "c": 0.083}, "O": {"a": 0.099, "b": 0.101, "c": 0.111}}}, "structure": {"cell": {"a": 6.426, "b": 8.319, "c": 10.155, "beta": 105.02}, "sites": [["Ga", "8f", 0.0394, 0.1777, 0.4899], ["V", "8f", 0.2394, 0.4756, 0.1973], ["O", "4e", 0, 0.4998, 0.25], ["O", "8f", 0.053, 0.0263, 0.6313], ["O", "8f", 0.1882, 0.2969, 0.1085], ["O", "8f", 0.2231, 0.3423, 0.5915]], "relaxed_in": "r²SCAN+U (U = 1 eV on V)", "starting_structure": "a calculated one from the Alexandria database"}, "ground_state": {"method": "r²SCAN+U", "program": "dft", "energy_above_hull_meV_per_atom": 77, "magnetic_order": "ferromagnetic", "kind_of_order_is_decided_in_this_method": false}, "notes_on_the_results": {"notes": ["The zone's boundary is listed only where a wave doubles the cell. The softest mode there has 42% of its kinetic energy on O, 41% on Ga and 17% on V. O moves furthest.", "The spectrum has no gap wider than 6 cm⁻¹.", "The forces are those of its calculated ferromagnetic order at 0 K.", "The remaining notes are on the crystal's structure and ground state.", "The magnetic order is undecided, since the lowest states are too close to rank with confidence.", "The gap depends on the order: in r²SCAN+U and on the same k-points, another state, with opposed spins and no net moment, has a gap that is 0.25 eV wider."]}, "run_times": {"this_property": ["r²SCAN+U single point, 152 runs (spin-polarised): from 28 s (22 atoms, 240 k-points) to 5.4 min (44 atoms, 120 k-points) on 16 vCPUs, summing to 6.5 h.", "PBEsol+U single point, 4 runs (22 atoms, spin-polarised): from 9 s (24 k-points, light settings) to 17 s (45 k-points) on 4 vCPUs (AMD EPYC), summing to 52 s.", "PBEsol+U single point, 2 runs (22 atoms, spin-polarised): 17 s (144 k-points) and 20 s (192 k-points) on 16 vCPUs (AMD EPYC).", "PBEsol+U search for the lowest filling of the orbitals, 2 runs (22 atoms, 12 k-points, spin-polarised, light settings): 10 to 85 s each on 4 vCPUs (AMD EPYC).", "PBEsol+U relaxation (22 atoms, 72 k-points, spin-polarised, 7 steps): 25 s on 16 vCPUs (AMD EPYC).", "PBEsol+U single point with band energies, 2 runs (22 atoms, 144 k-points, spin-polarised): 18 s (bands at 32 k-points) and 29 s (bands at 166 k-points) on 16 vCPUs (AMD EPYC).", "PBEsol+U DFPT permittivity and Born charges with their ground state (22 atoms, 96 k-points, further k-points of its own for the field's response, spin-polarised): 87 s on 16 vCPUs (AMD EPYC).", "phonopy, phonon spectrum and thermal properties from given force constants (22 atoms): 8 s on 4 vCPUs (AMD EPYC).", "phonopy, phonon density of states from given force constants (22 atoms): 4 s on 4 vCPUs (AMD EPYC).", "phonopy, phonon dispersion from given force constants (22 atoms): 1 s on 4 vCPUs (AMD EPYC).", "Together these used 104 vCPU-hours."]}}